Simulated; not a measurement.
{"formula": "La2CuAu2", "space_group": "C2/m", "property": "Bader charges", "method": {"name": "r²SCAN, with Bader's analysis of the density", "program": "our DFT code", "known_error": "In our tests on over 100 crystals, our DFT code's and VASP's mean charges of an element differed by 0.01 e in the median, and by about 0.3 e at most, in perchlorates, where our DFT code's match a calculation with all the electrons."}, "notes": ["Sites are numbered by element in the order of the structure's list, and are given only where an element's atoms differ by 0.05 e or more.", "A Bader charge is not an oxidation state: in a salt it's usually smaller, and in an alloy it also counts how the atoms share the space.", "Our own script averages the atoms' charges, and gives any maximum of the density on a bond between two like atoms of a non-metal or metalloid to those atoms.", "Electrons between the atoms, as in an electride, count as an atom's unless the density has a maximum there.", "The values leave out spin–orbit coupling."], "values": {"mean_charges_e": {"La": 1.52, "Cu": -0.39, "Au": -1.32}, "charges_of_unlike_sites_e": {"La1": 1.57, "La2": 1.46, "Au1": -1.14, "Au2": -1.5}, "mean_basin_volumes_Å3": {"La": 23.3, "Cu": 18.0, "Au": 29.5}}, "structure": {"cell": {"a": 11.109, "b": 4.291, "c": 11.619, "beta": 116.84}, "sites": [["La", "4i", 0.0385, 0, 0.3542], ["La", "4i", 0.1884, 0, 0.1117], ["Cu", "4i", 0.2781, 0, 0.6783], ["Au", "4i", 0.3574, 0, 0.4194], ["Au", "4i", 0.4749, 0, 0.1194]], "relaxed_in": "r²SCAN", "starting_structure": "a calculated one from the Alexandria database"}, "ground_state": {"method": "r²SCAN", "program": "our DFT code", "energy_above_hull_meV_per_atom": 29, "magnetic_order": "none"}, "run_times": {"this_property": ["Our DFT code, r²SCAN single point with Bader charges (10 atoms, 450 k-points): 30 s on 16 vCPUs (AMD EPYC)."]}}